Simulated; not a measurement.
{"formula": "Rb2NbCl6", "space_group": "Fm-3m", "property": "effective masses", "method": {"name": "r²SCAN+rVV10 without spin–orbit coupling or phonons, as the bare bands' conductivity masses, averaged over each edge's carriers at 300 K", "program": "The DFT code and BoltzTraP2 26.3.1", "known_error": "We have no test on magnets or on bands as narrow as its holes', whose masses depend strongly on the functional, and whose real carriers often hop as small polarons."}, "notes": ["The distance to the next band is the least at one k-point, among the states within 0.1 eV of the edge.", "The masses are averaged over magnetic domains.", "A density-of-states mass is that of one band with both spins which would hold as many carriers.", "The moments are held in their order, which a real crystal may have lost at 300 K. Another order, even of nearly the same energy, can halve or double a heavy mass.", "Coordinates of k are in the reciprocal axes of the conventional cell.", "The remaining notes are on the crystal's structure and ground state.", "Without a U, the gap in r²SCAN+rVV10 of a compound with moments on an open d shell can be several times too narrow.", "r²SCAN+rVV10 can choose the wrong magnetic order, or give one to a crystal that really has none."], "caution": "Some of these results are doubtful; see the notes after them.", "structure": {"cell": {"a": 9.951}, "sites": [["Rb", "8c", 0.25, 0.25, 0.25], ["Nb", "4a", 0, 0, 0], ["Cl", "24e", 0.2431, 0, 0]], "relaxed_in": "r²SCAN+rVV10", "starting_structure": "a calculated one from the Materials Project"}, "values": {"electron_mass_mₑ": 2.7, "electron_density_of_states_mass_mₑ": 2.6, "effective_density_of_conduction_states_at_300_K_per_cm3": 1.1e+20, "conduction_bottom_at": "Γ", "distance_to_the_next_conduction_band_of_its_spin_eV": 0.0, "distance_to_the_conduction_bottom_of_the_other_spin_eV": 0.46, "hole_mass_mₑ": 5.9, "hole_density_of_states_mass_mₑ": 8.4, "effective_density_of_valence_states_at_300_K_per_cm3": 6.1e+20, "valence_top_at": "near k = (0.94, 0.5, 0.06)", "distance_to_the_next_valence_band_of_its_spin_eV": 2.4, "distance_to_the_valence_top_of_the_other_spin_eV": 2.44}, "ground_state": {"method": "r²SCAN+rVV10", "program": "dft", "energy_above_hull_meV_per_atom": 0, "magnetic_order": "ferromagnetic"}, "notes_on_the_results": {"notes": ["Two bands of one spin meet at the conduction bottom.", "The gap of these bands, 0.31 eV, is well under HSE06's, 1.47, so their edges may be other states than the real ones, or have other shapes.", "The remaining notes are on the crystal's structure and ground state.", "A distortion to a lower symmetry strains the crystal by up to 1.0% and shifts atoms by up to 0.01 Å, which is averaged out in the structure that is given."]}, "run_times": {"this_property": ["r²SCAN+rVV10 single point with band energies, 5 runs (9 atoms, 196 k-points, spin-polarised): from 11 s (bands at 32 k-points) to 35 s (bands at 320 k-points) on 16 vCPUs (AMD EPYC), summing to 1.9 min.", "BoltzTraP2, band interpolation and Boltzmann transport (9 atoms, 5 bands, 310 irreducible k-points): 6 s on 4 vCPUs (Intel Xeon).", "Together these used 31 vCPU-minutes."]}}